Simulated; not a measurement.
{"formula": "Cu5O2(SeO3)2Cl2", "space_group": "P2_1/c", "property": "magnetic ground state among collinear orders", "method": {"name": "r²SCAN+U (U = 3 eV on Cu)", "program": "dft", "known_error": "It can choose the wrong order, or give one to a crystal that really has none, and on three antiferromagnets of divalent Cu in our tests, r²SCAN with a U made the strongest coupling 1.3 to 1.9 times the measured one. Its competing phases and elements may have used any of our builds. Put on one zero, their energies agreed within 0.13 meV per atom in nine of ten, but about one magnetic run in fifty ended in another state."}, "notes": ["The moments are spins alone, and a site's is that within a sphere whose radius is about 0.4 of its atom's shortest bond.", "A label such as Cu1 counts that element's sites, in the structure's order.", "In our tests on ten oxides and oxychlorides of divalent Cu, the gap in r²SCAN with a U missed measured ones by 0.4 eV on average, and was from 1.0 too narrow to 0.4 too wide."], "caution": "Some of these results are doubtful; see the notes after them.", "values": {"magnetic_order": "antiferromagnetic", "kind_of_order_is_decided_in_this_method": true, "net_moment_μB_per_formula_unit": 0.0, "site_moments_μB": {"Cu1": [0.67, -0.67], "Cu2": [0.66, -0.66], "Cu3": [0.67, -0.67], "Cl": [0.06, -0.06], "O1": [0.23, -0.23], "O2": [0.09, -0.09], "O3": [0.05, -0.05]}, "list_of_orders": [{"order": "the ground state's order (spins opposed in none of the Cu2–Cu3 pairs at 2.86 Å, all of the Cu1–Cu3 pairs at 3.09 Å, all of the Cu3–Cu3 pairs at 3.16 Å, none of the Cu2–Cu2 pairs at 3.25 Å, all of the Cu1–Cu2 pairs at 3.61 Å and none of the Cu2–Cu3 pairs at 5.19 Å)", "energy_meV_per_magnetic_atom": -9.2}, {"order": "spins opposed in none of the Cu2–Cu3 pairs at 2.86 Å, all of the Cu1–Cu3 pairs at 3.09 Å, all of the Cu3–Cu3 pairs at 3.16 Å, all of the Cu2–Cu2 pairs at 3.25 Å, all of the Cu1–Cu2 pairs at 3.61 Å and all of the Cu2–Cu3 pairs at 5.19 Å", "energy_meV_per_magnetic_atom": -8.3}, {"order": "spins opposed in none of the Cu2–Cu3 pairs at 2.86 Å, none of the Cu1–Cu3 pairs at 3.09 Å, all of the Cu3–Cu3 pairs at 3.16 Å, none of the Cu2–Cu2 pairs at 3.25 Å, none of the Cu1–Cu2 pairs at 3.61 Å and none of the Cu2–Cu3 pairs at 5.19 Å", "energy_meV_per_magnetic_atom": -6.2}, {"order": "parallel spins", "energy_meV_per_magnetic_atom": 0}]}, "structure": {"cell": {"a": 6.065, "b": 13.751, "c": 5.605, "beta": 95.6}, "sites": [["Cu", "2a", 0, 0, 0], ["Cu", "4e", 0.0711, 0.1892, 0.4494], ["Cu", "4e", 0.2401, 0.5036, 0.011], ["Se", "4e", 0.4382, 0.1347, 0.1009], ["Cl", "4e", 0.1668, 0.6742, 0.7636], ["O", "4e", 0.0043, 0.5615, 0.1801], ["O", "4e", 0.2523, 0.2216, 0.1848], ["O", "4e", 0.2772, 0.0579, 0.9265], ["O", "4e", 0.4737, 0.0731, 0.3691]], "relaxed_in": "r²SCAN+U (U = 3 eV on Cu)", "starting_structure": "a measured one from the Crystallography Open Database"}, "ground_state": {"method": "r²SCAN+U", "program": "dft", "energy_above_hull_meV_per_atom": 0}, "notes_on_the_results": {"notes": ["By their coarse meshes of k-points, the list's energies can be several meV off.", "Spins are parallel out to 2.91 Å, and opposed in all of the Cu1–Cu3 pairs at 3.08 Å and in all of the Cu3–Cu3 pairs at 3.17 Å. The pairs that Cl bridges at over 140° are Cu–Cl–Cu at 5.21 Å (156°), all parallel.", "This is the lowest state found from 81 collinear starts. The list's distances and energies, per Cu, are from rougher runs with fewer k-points, on the structure relaxed from parallel spins. With the two compared states relaxed and with the full k-points, this state lies 10.3 meV per Cu below parallel spins. The list leaves out further states, from −5.8 up.", "The electrons with a U may settle in several states, and this is the lowest that a search found in this cell."]}}